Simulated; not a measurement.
{"title": "On amorphous AlF₃, one Al atom takes 1 hfac in exchange for the surface's halide", "sort": "ligand exchange", "process": "A model of a step in thermal atomic layer etching. Materials and reagents are varied systematically, so this pair needn't be a known or workable etch.", "surface": "amorphous AlF₃. The reacting atom is one of the top Al atoms, chosen for its low coordination. It starts with 5 F as neighbours, of which 1 F is terminal.", "notation": "Each energy is that of its equation's right side less the left, so it's negative where energy is released. What isn't in square brackets is a gas. hfac is hexafluoroacetylacetonate.", "series": [{"series": "On fluorides and fluorinated surfaces, a metal atom takes 1 hfac in exchange for the surface's halide", "what_changes": "the surface", "here": "amorphous AlF₃"}, {"series": "On surfaces of AlF₃, a metal atom takes 1 hfac in exchange for the surface's halide", "what_changes": "the face or the site", "here": "amorphous AlF₃"}, {"series": "On amorphous AlF₃, one Al atom takes 1 of an anionic ligand in exchange for the surface's halide", "what_changes": "the ligand", "here": "hfac"}, {"series": "On amorphous AlF₃, one Al atom takes one hfac after another", "what_changes": "their number", "here": 1}], "method": {"slab": "The slab is the lowest of 16 melts that were quenched within about 25 ps by the learned potential PET-MAD with D3(BJ). Both its sides were relaxed in r²SCAN+rVV10 before its lowest atoms were held. For this record DFT relaxed all but the 46 held atoms of the slab's 104 (Al₂₆F₇₈), in a periodic cell of 11.80 by 11.80 Å at 90° (1.39 nm²) that is 30 Å high.", "dft": "Plane-wave PAW DFT in our DFT code, with a cutoff of 570 eV (around which the plane waves fade out), the Γ point alone, Gaussian smearing of 0.02 eV and a dipole correction. Each gas is one molecule in a box, at the same cutoff. Structures were converged on r²SCAN+rVV10's own forces, to 0.03 eV/Å unless a doubt says otherwise, by our optimiser, in which a learned potential only chooses the next point. Each energy is then a single point with a search for lower electronic states, magnetic ones included. The values in HSE06-D3(BJ), rev-vdW-DF2, RPBE and ωB97M-V are such single points on r²SCAN+rVV10's structures, and not those methods' own minima or saddles. RPBE has no dispersion term, so can put a state that dispersion binds, as it does a large adsorbed molecule, far too high.", "search": "Each changed surface was searched with the potential PET-MAD-S 1.6, learned from r²SCAN without spin, with D3(BJ) added, in 144 to 576 relaxations from random starts, short hot dynamics, ligands placed anew and hops of anions. Only forms in which every ligand is whole and bonded to the reacting atom, and no other metal atom has moved by over 1.6 Å, were counted. Those counts include a deeper search, from new starts and with more moves of anions, for the surface without its Al atom and 3 F. The vacancy was also searched without the limit on moves, which gained 0.1 eV at most. Molecules' shapes and spins were searched with the learned potential OrbMol-v2. DFT relaxed the lowest one or few of each, and its own lowest is given. A lower form may exist."}, "known_errors": ["This sort missed our check against the temperatures at which chlorosilanes and TiCl₄ begin to etch fluoride powders, which tests only an order. Over 17 cases, the energy of an atom's whole removal from one flat face in r²SCAN+rVV10 put 28 of 38 like pairs (74%) in the measured order, where the mark was 75% and chance gives 50%. Those cases rest on seven slabs, and no other ligand or sort of surface was tested.", "A search with twice the effort and another seed led DFT to a form of one of the changed surfaces over 0.1 eV lower in 11 of 46 repeated cases (by up to 1.33 eV). Those repeats were made without any deeper search. On halides, slabs with 1.5 to 2.1 times the atoms changed 12 cases' energies by 0.076 eV on average (2.1% of their mean size), and by at most 0.22. VASP, on the same structures and where it found the same total moments, changed 26 cases' energies by 0.035 eV on average (1.3% of their mean size), and by at most 0.18. A finer k-mesh changed 24 cases' energies by 0.007 eV on average (0.2% of their mean size), and by at most 0.08.", "With two or more ligands on the atom, one search alone can miss a far lower form. ", "Molecules and crystals passed our check of the changes between like cases, against measured or tabulated enthalpies, which include the vibrations that these energies lack. r²SCAN+rVV10's mean errors, with their shares of the enthalpies' mean size, were 0.17 eV (5%) for 19 sublimations of halides, 0.10 eV (9%) for 13 gaseous dimers and adducts, 0.31 eV (33%) for 9 gas reactions that each exchange two to four F for Cl (half of it from InF₃ alone) and 0.33 eV (35%) for 4 reactions that form gaseous acetylacetonates. In the first two groups its values mostly lie above the enthalpies. On r²SCAN+rVV10's structures the four shares were 4, 8, 50 and 52% in HSE06-D3(BJ); 11, 10, 39 and 46% in rev-vdW-DF2; 43, 42, 41 and 53% in RPBE; 4, 5, 35 and 24% in ωB97M-V.", "Energies are electronic ones, extrapolated to no smearing, with no zero-point, thermal or entropy terms and no spin–orbit coupling. They hold for this slab and coverage, and the slab's size wasn't varied for this case.", "These are differences between minima. No barrier was calculated, nor any decomposition of the ligands, and each gas is the one written molecule, though some would condense or form larger ones."], "doubts": ["An amorphous surface has many unlike sites, and this is one site of one small model."], "values": [{"quantity": "energy to take up the last ligand from its acid", "definition": "[the starting surface] + Hhfac → [the surface with 1 hfac on its Al atom and 1 F fewer] + HF", "eV": {"r²SCAN+rVV10": -0.4, "HSE06-D3(BJ)": -0.31, "rev-vdW-DF2": -0.27, "RPBE": 0.28, "ωB97M-V": -0.45}, "agreement": "The 4 methods with dispersion agree on the sign, and span 0.18 eV, or 45% of r²SCAN+rVV10's value. RPBE, without dispersion, has the opposite sign to r²SCAN+rVV10."}, {"quantity": "energy for the atom to leave with its ligands", "definition": "[the surface with 1 hfac on its Al atom and 1 F fewer] → [the surface without its Al atom and 3 F] + AlF₂(hfac)", "eV": {"r²SCAN+rVV10": 3.84, "HSE06-D3(BJ)": 3.31, "rev-vdW-DF2": 3.15, "RPBE": 1.5, "ωB97M-V": 3.72}, "agreement": "The 4 methods with dispersion agree on the sign, and span 0.69 eV, or 18% of r²SCAN+rVV10's value. RPBE, without dispersion, has the same sign as r²SCAN+rVV10."}, {"quantity": "energy for the atom to leave as its plain halide", "definition": "[the starting surface] → [the surface without its Al atom and 3 F] + AlF₃", "eV": {"r²SCAN+rVV10": 4.39, "HSE06-D3(BJ)": 3.93, "rev-vdW-DF2": 3.69, "RPBE": 2.43, "ωB97M-V": 4.2}, "agreement": "The 4 methods with dispersion agree on the sign, and span 0.70 eV, or 16% of r²SCAN+rVV10's value. RPBE, without dispersion, has the same sign as r²SCAN+rVV10."}, {"quantity": "energy of the whole removal from this site", "definition": "[the starting surface] + Hhfac → [the surface without its Al atom and 3 F] + AlF₂(hfac) + HF", "eV": {"r²SCAN+rVV10": 3.44, "HSE06-D3(BJ)": 3.0, "rev-vdW-DF2": 2.88, "RPBE": 1.78, "ωB97M-V": 3.27}, "agreement": "The 4 methods with dispersion agree on the sign, and span 0.56 eV, or 16% of r²SCAN+rVV10's value. RPBE, without dispersion, has the same sign as r²SCAN+rVV10."}], "states": {"about": "All of these are r²SCAN+rVV10's, unless a key names another method. An atom's number is its place in the cell, and a bonded neighbour is any atom within about 1.3 times the sum of the covalent radii. A slab's gap and edges are those of the whole thin slab at its k-points, surface states and underside included, so they aren't the material's own. Where a molecule has no bound empty level, its LUMO is a state of its box. The dipole is the whole cell's, and is positive where its positive end is on top. Numbers differ from state to state. Positions are those of the reacting atom, its ligands and their bonded neighbours, or of the atoms around a vacancy, with the vacuum along +z.", "each": [{"state": "the starting surface", "formula": "Al₂₆F₇₈", "bonded_neighbours_Å": {"Al17": "F99 1.64, F79 1.80, F37 1.80, F102 1.83, F95 1.86"}, "bonds_that_tie_it_to_the_surface_Å": {"Al17": [1.8, 1.8, 1.83, 1.86]}, "bader_charges_e": {"Al17": 2.64}, "gap_eV": {"r²SCAN+rVV10": 6.56, "HSE06-D3(BJ)": 7.94}, "band_edges_from_the_vacuum_eV": {"r²SCAN+rVV10": {"highest_filled": -9.36, "lowest_empty": -2.8}, "HSE06-D3(BJ)": {"highest_filled": -10.57, "lowest_empty": -2.63}}, "dipole_e_Å": 0.62, "positions_Å": "Al17 8.90 16.93 15.01; F37 7.12 16.92 14.73; F79 10.69 17.07 14.83; F95 8.91 18.77 14.82; F99 8.87 16.38 16.55; F102 8.98 15.66 13.69"}, {"state": "the surface with 1 hfac on its Al atom and 1 F fewer", "formula": "Al₂₆C₅HO₂F₈₃", "other_starts_relaxed_by_dft_lie_higher_by_eV": [0.22], "bonded_neighbours_Å": {"Al17": "F98 1.80, F78 1.81, F101 1.90, F94 1.95, O116 1.85, O104 1.88"}, "bonds_that_tie_it_to_the_surface_Å": {"Al17": [1.8, 1.81, 1.9, 1.95]}, "ligands'_bonds_to_metal_atoms_Å": ["hfac: O104–Al17 1.88, O116–Al17 1.85"], "rise_from_its_starting_place_Å": 0.07, "bader_charges_e": {"Al17": 2.64, "O104": -1.3, "O116": -1.3, "sum over the ligands": -0.86}, "gap_eV": {"r²SCAN+rVV10": 3.62, "HSE06-D3(BJ)": 4.48}, "band_edges_from_the_vacuum_eV": {"r²SCAN+rVV10": {"highest_filled": -7.87, "lowest_empty": -4.25}, "HSE06-D3(BJ)": {"highest_filled": -8.38, "lowest_empty": -3.9}}, "dipole_e_Å": 1.28, "positions_Å": "Al17 8.91 16.79 15.08; F78 10.70 16.95 14.85; F94 8.95 18.72 14.76; F98 7.14 16.90 14.81; F101 8.97 15.85 13.44; O104 8.85 15.03 15.70; C105 9.11 14.56 16.85; C106 8.98 13.03 16.96; F107 7.69 12.75 17.25; F108 9.73 12.54 17.94; F109 9.28 12.42 15.82; C110 9.38 15.32 17.98; C111 9.24 16.69 17.89; C112 9.39 17.57 19.14; F113 10.45 18.37 19.00; F114 9.56 16.84 20.25; F115 8.30 18.33 19.30; O116 8.96 17.35 16.85; H117 9.61 14.84 18.92"}, {"state": "Hhfac", "formula": "C₅H₂O₂F₆", "bonded_neighbours_Å": {"H1": "O14 1.01"}, "bader_charges_e": {"H1": 0.65, "O14": -1.16}}, {"state": "HF", "formula": "HF", "bonded_neighbours_Å": {"H1": "F2 0.92"}, "bader_charges_e": {"H1": 0.72, "F2": -0.72}}, {"state": "the surface without its Al atom and 3 F", "formula": "Al₂₅F₇₅", "other_starts_relaxed_by_dft_lie_higher_by_eV": [0.28, 0.29, 0.43, 0.45, 0.72], "bonded_neighbours_Å": {"F36": "Al21 1.72, Al14 1.96", "F92": "Al14 1.66", "Al10": "F100 1.73, F44 1.73, F66 1.75, F70 1.76, F59 1.83", "Al14": "F92 1.66, F35 1.85, F45 1.86, F66 1.86, F89 1.87, F36 1.96", "Al21": "F26 1.71, F36 1.72, F37 1.75, F42 1.80, F75 1.82", "Al23": "F76 1.71, F97 1.73, F59 1.74, F96 1.76, F34 1.80", "F96": "Al23 1.76, Al16 1.88", "Al16": "F30 1.63, F87 1.76, F88 1.80, F81 1.87, F96 1.88"}, "gap_eV": {"r²SCAN+rVV10": 6.15, "HSE06-D3(BJ)": 7.52}, "dipole_e_Å": 0.1, "positions_Å": "Al10 11.56 5.80 13.32; Al14 8.76 7.96 13.40; Al16 12.35 1.02 14.53; Al21 5.82 6.28 13.56; Al23 10.15 2.70 12.50; F36 7.53 6.43 13.46; F92 8.89 7.92 15.05; F96 10.89 2.07 13.97"}, {"state": "AlF₂(hfac)", "formula": "AlC₅HO₂F₈", "bonded_neighbours_Å": {"Al1": "F2 1.64, F3 1.64, O16 1.82, O4 1.82"}, "bader_charges_e": {"Al1": 2.61, "F2": -0.87, "F3": -0.87, "O4": -1.31, "O16": -1.31}, "homo_lumo_gap_eV": {"r²SCAN+rVV10": 3.55, "HSE06-D3(BJ)": 4.41}, "positions_Å": "Al1 7.11 9.56 8.10; F2 6.33 9.22 9.50; F3 6.27 9.94 6.75; O4 8.37 10.83 8.40; C5 9.63 10.67 8.32; C6 10.43 11.94 8.63; F7 11.75 11.74 8.53; F8 10.09 12.91 7.77; F9 10.16 12.36 9.87; C10 10.29 9.49 7.99; C11 9.55 8.34 7.71; C12 10.28 7.04 7.35; F13 11.60 7.19 7.33; F14 9.97 6.09 8.24; F15 9.88 6.63 6.14; O16 8.29 8.24 7.72; H17 11.36 9.47 7.94"}, {"state": "AlF₃", "formula": "AlF₃", "bonded_neighbours_Å": {"Al1": "F4 1.63, F3 1.63, F2 1.63"}, "bader_charges_e": {"Al1": 2.6, "F4": -0.87}}]}, "run_times": ["r²SCAN+rVV10 relaxation in our DFT code, with the learned potential PET-MAD choosing the steps, 14 runs (100 to 117 atoms): 39 to 120 s each on 16 vCPUs (AMD EPYC, Intel Xeon).", "r²SCAN+rVV10 single point in our DFT code, with a search for lower electronic states, 14 runs (100 to 117 atoms): 46 to 218 s each on 16 vCPUs (AMD EPYC, Intel Xeon).", "search for low forms with the learned potential PET-MAD and D3(BJ), 3 runs (100 to 117 atoms): 1,223 to 2,497 s each on 16 vCPUs (AMD EPYC).", "search for low forms with the learned potential PET-MAD and D3(BJ), 4 runs (100 to 104 atoms): 1,318 to 2,254 s each on 32 vCPUs (AMD EPYC).", "rev-vdW-DF2 single point in our DFT code, with a search for lower electronic states, 4 runs (100 to 117 atoms): 31 to 68 s each on 16 vCPUs (AMD EPYC, Intel Xeon).", "RPBE single point in our DFT code, with a search for lower electronic states, 4 runs (100 to 117 atoms): 21 to 107 s each on 16 vCPUs (AMD EPYC, Intel Xeon).", "HSE06-D3(BJ) single point in our DFT code, with a search for lower electronic states, 3 runs (100 to 117 atoms): 11 to 13 s each on one H200.", "ωB97M-V single point in our DFT code, with a search for lower electronic states, 3 runs (100 to 117 atoms): 31 to 34 s each on one H200.", "search for a molecule's low forms with the learned potential OrbMol-v2, 4 runs (2 to 17 atoms): 16 to 102 s each on 8 vCPUs (AMD EPYC).", "r²SCAN+rVV10 relaxation of a molecule in our DFT code, with the learned potential OrbMol-v2 choosing the steps, 4 runs (2 to 17 atoms): 12 to 27 s each on 16 vCPUs (AMD EPYC).", "r²SCAN+rVV10 single point of a molecule in our DFT code, with a search for lower electronic states, 2 runs (15 to 17 atoms): 29 to 34 s each on 16 vCPUs (AMD EPYC).", "rev-vdW-DF2 single point of a molecule in our DFT code, with a search for lower electronic states, 2 runs (15 to 17 atoms): 20 to 24 s each on 16 vCPUs (AMD EPYC).", "RPBE single point of a molecule in our DFT code, with a search for lower electronic states, 2 runs (15 to 17 atoms): 13 to 14 s each on 16 vCPUs (AMD EPYC).", "HSE06-D3(BJ) single point of a molecule in our DFT code, with a search for lower electronic states, 2 runs (15 to 17 atoms): 11 to 19 s each on one H200.", "ωB97M-V single point of a molecule in our DFT code, with a search for lower electronic states (15 atoms): 22 s on one H200.", "r²SCAN+rVV10 single point of a molecule in our DFT code, with a search for lower electronic states, 2 runs (2 to 4 atoms): 29 to 32 s each on 8 vCPUs (AMD EPYC).", "rev-vdW-DF2 single point of a molecule in our DFT code, with a search for lower electronic states, 2 runs (2 to 4 atoms): 18 s each on 8 vCPUs (AMD EPYC).", "RPBE single point of a molecule in our DFT code, with a search for lower electronic states, 2 runs (2 to 4 atoms): 9 to 10 s each on 8 vCPUs (AMD EPYC).", "HSE06-D3(BJ) single point of a molecule in our DFT code, with a search for lower electronic states, 2 runs (2 to 4 atoms): 19 to 20 s each on 8 vCPUs (AMD EPYC).", "ωB97M-V single point of a molecule in our DFT code, with a search for lower electronic states, 2 runs (2 to 4 atoms): 63 to 66 s each on 8 vCPUs (AMD EPYC).", "HSE06-D3(BJ) single point in our DFT code, with a search for lower electronic states (100 atoms): 17 s on one H100.", "ωB97M-V single point in our DFT code, with a search for lower electronic states (100 atoms): 36 s on one H100.", "ωB97M-V single point of a molecule in our DFT code, with a search for lower electronic states (17 atoms): 25 s on one H100."]}